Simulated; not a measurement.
{"formula": "Ti3WAl", "space_group": "C2/m", "property": "Bader charges", "method": {"name": "r²SCAN, with Bader's analysis of the density", "program": "our DFT code", "known_error": "In our tests on over 100 crystals, our DFT code's and VASP's mean charges of an element differed by 0.01 e in the median, and by about 0.3 e at most, in perchlorates, where our DFT code's match a calculation with all the electrons."}, "notes": ["Sites are numbered by element in the order of the structure's list, and are given only where an element's atoms differ by 0.05 e or more.", "A Bader charge is not an oxidation state: in a salt it's usually smaller, and in an alloy it also counts how the atoms share the space.", "Our own script averages the atoms' charges, and gives any maximum of the density on a bond between two like atoms of a non-metal or metalloid to those atoms.", "Electrons between the atoms, as in an electride, count as an atom's unless the density has a maximum there.", "The values leave out spin–orbit coupling.", "The remaining notes are on the crystal's structure and ground state.", "r²SCAN can give a metal moments that are too large, or that the real one lacks, and can choose the wrong order."], "values": {"mean_charges_e": {"Ti": 0.92, "W": -1.75, "Al": -1.01}, "charges_of_unlike_sites_e": {"Ti1": 0.81, "Ti2": 0.99, "Ti3": 0.97}, "mean_basin_volumes_Å3": {"Ti": 12.2, "W": 24.7, "Al": 20.8}}, "structure": {"cell": {"a": 9.765, "b": 4.54, "c": 7.727, "beta": 106.67}, "sites": [["Ti", "4i", 0.055, 0, 0.351], ["Ti", "4i", 0.2524, 0, 0.7593], ["Ti", "4i", 0.4411, 0, 0.14], ["W", "4i", 0.1412, 0, 0.0495], ["Al", "4i", 0.3556, 0, 0.4458]], "relaxed_in": "r²SCAN", "starting_structure": "a calculated one from the Alexandria database"}, "ground_state": {"method": "r²SCAN", "program": "our DFT code", "energy_above_hull_meV_per_atom": 60, "magnetic_order": "ferromagnetic"}, "run_times": {"this_property": ["Our DFT code, r²SCAN single point with Bader charges (10 atoms, 576 k-points, spin-polarised): 48 s on 16 vCPUs (Intel Xeon)."]}}